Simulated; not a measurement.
{"formula": "Sr2InMoO6", "space_group": "P2_1/c", "property": "electric field gradients and quadrupole couplings", "method": {"name": "r²SCAN+U (U = 2.7 eV on Mo)", "program": "dft", "known_error": "In our tests on 74 crystals, none a known magnet or with a U, 83 quadrupole couplings lay typically 10% from the measured ones, but small ones can be far off, and in four salts with nearly degenerate d orbitals Fe's Mössbauer splittings were mostly 1.6 to 3 times too large."}, "notes": ["The gradients are for atoms at rest. Vzz is the tensor's principal value of largest size. A coupling is the size of eQVzz/h, for the isotope's tabulated quadrupole moment Q (Stone, IAEA, INDC(NDS)-0833, 2021). A site's number counts its element's sites in the structure's order.", "Spin–orbit coupling is left out, which can move the gradients at and beside In. In our tests it moved some heavy elements' by next to nothing, and Bi's in Bi₂Se₃ by over half.", "The gradients are those of the magnetic state, whose order, uneven filling of the orbitals or slight distortion can give a site a gradient or an asymmetry that the structure's symmetry forbids. Where it makes a site's atoms differ, the largest is given. An NQR line leaves out the hyperfine field of that order, which would split it.", "The remaining notes are on the crystal's structure and ground state.", "The gap in r²SCAN+U may be too narrow, but a U on Mo or W can also open a gap in a crystal that is really a metal.", "r²SCAN+U can choose the wrong magnetic order, or give one to a crystal that really has none.", "A U can give moments to a compound with one d electron that really has none, as it does the metal SrVO₃, and VO₂, whose ions really pair."], "caution": "The crystal's structure or ground state is in some doubt; see the notes after the results.", "structure": {"cell": {"a": 5.694, "b": 5.74, "c": 9.883, "beta": 124.66}, "sites": [["Sr", "4e", 0.2557, 0.0318, 0.7513], ["In", "2a", 0, 0, 0], ["Mo", "2d", 0.5, 0, 0.5], ["O", "4e", 0.189, 0.0196, 0.2585], ["O", "4e", 0.2663, 0.6988, 0.0321], ["O", "4e", 0.3343, 0.2213, 0.0402]], "relaxed_in": "r²SCAN+U (U = 2.7 eV on Mo)", "starting_structure": "a calculated one from the Alexandria database"}, "values": {"sites": {"Sr": {"Vzz_1e21_V_per_m2": -4.95, "asymmetry": 0.33, "isotope": "87Sr", "quadrupole_coupling_size_MHz": 36.5, "highest_NQR_line_MHz": 6.03}, "In": {"Vzz_1e21_V_per_m2": 7.37, "asymmetry": 0.23, "Vzz_axis": "towards a neighbouring O", "isotope": "115In", "quadrupole_coupling_size_MHz": 138, "highest_NQR_line_MHz": 22.8}, "Mo": {"Vzz_1e21_V_per_m2": 6.88, "asymmetry": 0.06, "isotope": "95Mo", "quadrupole_coupling_size_MHz": 3.66, "highest_NQR_line_MHz": 1.1}, "O1": {"Vzz_1e21_V_per_m2": 6.08, "asymmetry": 0.37, "isotope": "17O", "quadrupole_coupling_size_MHz": 3.76, "highest_NQR_line_MHz": 1.1}, "O2": {"Vzz_1e21_V_per_m2": 2.86, "asymmetry": 0.36, "isotope": "17O", "quadrupole_coupling_size_MHz": 1.77, "highest_NQR_line_MHz": 0.518}, "O3": {"Vzz_1e21_V_per_m2": 5.95, "asymmetry": 0.54, "isotope": "17O", "quadrupole_coupling_size_MHz": 3.68, "highest_NQR_line_MHz": 1.05}}}, "ground_state": {"method": "r²SCAN+U", "program": "dft", "energy_above_hull_meV_per_atom": 8, "magnetic_order": "ferromagnetic"}, "notes_on_the_results": {"notes": ["By Löwdin's projections, In's p orbital along the axis of Vzz holds 0.40 electrons, and the two across it 0.42 each on average. These counts move charge from anions to cations, so they compare only between sites with like neighbours, and to about 0.03 electron. In our tests an imbalance of under 0.2 electron followed the gradient poorly.", "The remaining notes are on the crystal's structure and ground state.", "The electrons with a U may settle in several states, and this is the lowest that a search found in this cell."]}, "run_times": {"this_property": ["r²SCAN+U single point with electric field gradients (20 atoms, 192 k-points, spin-polarised): 37 s on 16 vCPUs (AMD EPYC).", "r²SCAN+U single point (20 atoms, 192 k-points, spin-polarised): 41 s on 16 vCPUs (AMD EPYC).", "Together these used 21 vCPU-minutes."]}}